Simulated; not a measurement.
{"material": "A free film of polar orthorhombic (Pca2₁) HfO2 with (111) faces, 5 layers of cations thick, at its crystal's own lattice, with 1 × (3 O replaced by 2 N) on each face of the cell", "series": ["A free film of polar orthorhombic (Pca2₁) HfO2 with (111) faces, 5 layers of cations thick, at its crystal's own lattice, with both faces ended alike. What changes is the ending.", "A free film of HfO2 with faces that come from the fluorite cube's {111}, 5 layers of cations thick, at its crystal's own lattice, with 1 × (3 O replaced by 2 N) on each face of the cell. What changes is the phase and its face.", "A free film of a compound in the phase polar orthorhombic (Pca2₁) with (111) faces, 5 layers of cations thick, at its crystal's own lattice, with 1 × (3 O replaced by 2 N) on each face of the cell. What changes is the compound."], "method": "Plane-wave PAW DFT in VASP 6.6.1, with static nuclei and a 600 eV cutoff, on a neutral periodic film of Hf20O34N4 with 14 Å of vacuum and a dipole correction. It was cut from the crystal's r²SCAN+rVV10 structure (indexed on a cell of 5.225, 5.015 and 5.038 Å at 90.0°, 90.0° and 90.0°), with a face of 7.108 × 7.242 Å at 60.8°. Energies are on a 1×2 k-mesh that is shifted off Γ. Levels are on a 2×2 one with Γ, which can miss a band's edge, and so are HSE06's energies, as differences from r²SCAN+rVV10's. One-shot HSE06 is HSE06's energy and levels on r²SCAN+rVV10's orbitals, without self-consistency. There is no vibrational energy, substrate or electrode. The learned potential PET-MAD, with an electrostatic term of ours, relaxed 1150 arrangements of a face on 1 cut of the crystal, with the inside held, and then 48 whole films. It also relaxed 10 starts made from the forms that like films take at another thickness or strain, in a smaller cell or in a like compound. This film comes from such a start. With steps from PET-MAD, r²SCAN+rVV10 relaxed 8 structures, and this is the lowest that keeps the phase. The others ended +0.37, +0.67, +0.76, +0.77, +0.78, +0.90 and +1.01 eV from it. No larger cell was searched, and no other phase unless this film or a like one fell into it. Every atom was free, with no symmetry. The other functionals' values are single points on that structure and on its crystal's. By our own marks, a film keeps its phase if at most a twentieth of its middle layers' bonds break, as few are new, and as vectors they lie within 0.35 Å of the crystal's on average. A bond that moves by over 1.2 Å counts as broken.", "known_errors": ["We have no measured energy for this sort of ending.", "The crystals' ionisation energies in HSE06, one-shot or self-consistent, against 9 from photoemission on oxides and GaN: 7% off on average (our mark is 10%), and 3 are too large in size; the changes between them are 71% off (mark 50%), and 24 of 27 go the right way. This missed our marks.", "A search with twice the effort, from another seed, found a lower form, by over 0.02 J/m², in 3 of 34 films with an ending or moved ions that keep their phase. The largest gain was 0.09 J/m², or 8% of their mean surface energy.", "The records give the forms so found, but a film with no such start may have missed as much.", "In PBEsol, Quantum ESPRESSO's energies for each area differ from VASP's by 1.1% on average, in 82 of our bare films.", "On average over the 348 of our bare HfO2 films that had both, one-shot HSE06 differs from self-consistent HSE06 by 0.3% in the energy for each area, +0.05 eV (+0.6%) in the ionisation energy and +0.13 eV (+2.5%) in the gap.", "Another code, our DFT code, with its own PAW files, puts the polar, antipolar and tetragonal crystals' r²SCAN+rVV10 energies over the monoclinic's within 2.1 meV per cation of VASP's, and within 3.5%."], "doubts": ["Some of these results are doubtful; see the notes after them."], "thickness_at_the_crystal's_density_nm": 1.47, "r²SCAN+rVV10_phase": "Of the 53 bonds that its middle has as cut, it has broken 0, and it has made 0 new. As vectors they lie 0.15 Å from the crystal's. The coordination there is 6.5. So it keeps its phase.", "energies": {"about": "The film's energy over that of its crystal and the gases, for the area of its two faces, so it's their mean. The cell takes up 4 NH3 and gives off 6 H2O, as free molecules at 0 K.", "excess_energy_J_per_m2": {"r²SCAN+rVV10": 3.602, "r²SCAN": 3.302, "PBEsol": 3.022, "LDA": 3.414, "one-shot HSE06": 2.979, "spread_as_percent_of_the_main_value": 17}, "the_compound's_usual_phase": "monoclinic (P2₁/c)", "the_film's_energy_over_that_phase's_crystal_and_the_gases_meV_per_cation": {"r²SCAN+rVV10": 1054.5, "r²SCAN": 987.3, "PBEsol": 907.4, "LDA": 1005.8, "one-shot HSE06": 907.0}, "its_own_crystal's_part_of_that_meV_per_cation": {"r²SCAN+rVV10": 44.8, "r²SCAN": 61.7, "PBEsol": 60.0, "LDA": 48.6, "one-shot HSE06": 71.9}, "coverage": "2.23 × (3 O replaced by 2 N) per nm²", "energy_of_the_change_from_the_bare_film_eV": {"for": "each (3 O replaced by 2 N)", "r²SCAN+rVV10": 5.154, "r²SCAN": 5.046, "PBEsol": 4.487, "LDA": 4.894, "one-shot HSE06": 4.548, "methods_agree_on_the_sign": "yes"}}, "r²SCAN+rVV10_stress": {"about": "The film's stress beyond its crystal's, as the mean of its two faces. It's positive where a face would shrink, and x is along the cell's first axis.", "excess_stress_N_per_m": {"xx": 3.93, "yy": 1.4, "xy": -0.26}}, "r²SCAN+rVV10_polarisation": {"the_crystal's_bound_charge_by_formal_charges": "0.91 e on each face of the cell (33 μC/cm²), positive on the bottom", "cations'_mean_shift_against_the_anions_along_x_y_and_the_normal_A": {"in_the_crystal": [0.204, -0.114, -0.168], "in_the_film's_middle": [0.199, -0.083, -0.053]}, "about_that_shift": "The film's is the crystal's, plus the mean change in each middle cation's offset from the centre of the 8 anions that are its nearest in the unstrained crystal. ", "that_shift_in_the_middle_along_the_crystal's_as_percent_of_it": 71}, "levels_eV": {"the_top's_vacuum_over_the_bottom's": {"r²SCAN+rVV10": 1.49, "r²SCAN": 1.49, "PBEsol": 1.35, "LDA": 1.34}, "about_the_edges": "Against the vacuum beside each face. The film's own edges are its last filled and first empty levels, wherever in the film they lie. The crystal's edges are those of the bulk, placed by the mean potential at the middle layers' cations, so they leave out surface states and confinement.", "the_film's_own_edges": {"r²SCAN+rVV10": {"top": {"ionisation_energy": 6.11, "electron_affinity": 3.37}, "bottom": {"ionisation_energy": 4.62, "electron_affinity": 1.89}, "gap": 2.73}, "one-shot HSE06": {"top": {"ionisation_energy": 6.7, "electron_affinity": 3.09}, "bottom": {"ionisation_energy": 5.21, "electron_affinity": 1.6}, "gap": 3.62}}, "the_crystal's_edges": {"r²SCAN+rVV10": {"top": {"ionisation_energy": 7.35, "electron_affinity": 2.37}, "bottom": {"ionisation_energy": 5.86, "electron_affinity": 0.89}, "gap": 4.98}, "one-shot HSE06": {"top": {"ionisation_energy": 8.11, "electron_affinity": 1.87}, "bottom": {"ionisation_energy": 6.62, "electron_affinity": 0.39}, "gap": 6.23}}, "change_in_the_crystal's_ionisation_energy_from_the_bare_film_as_the_faces'_mean": {"r²SCAN+rVV10": -0.79, "one-shot HSE06": -0.79, "methods_agree_on_the_sign": "yes"}}, "r²SCAN+rVV10_structure": {"about": "Coordinations are Hoppe's effective ones, with their weighted bond lengths. An anion's charge is Bader's, with its hydrogens'. A face's anions are those down to 1.2 Å under its outer layer of cations.", "space_group_within_0.05_A": "P1", "its_cut_leaves_two_like_faces": false, "the_crystal": {"coordination": 6.8, "bond_A": 2.131, "bader_charge_e": 2.67, "anions": ["4 O on 3 cations at 2.10 Å, -1.32 e", "4 O on 4 cations at 2.17 Å, -1.34 e"]}, "layers_of_cations_from_the_top": {"coordination": [5.5, 6.5, 6.5, 6.4, 5.3], "bond_A": [2.111, 2.142, 2.117, 2.145, 2.081], "bader_charge_e": [2.58, 2.62, 2.66, 2.61, 2.57]}, "spacings_between_them_A": [2.854, 2.974, 2.994, 2.838], "their_changes_from_the_crystal's_percent": [-2.9, 1.2, 1.9, -3.4], "each_face's_anions_and_any_foreign_ones_inside": {"top": ["1 N on 4 cations at 2.14 Å, -1.71 e", "1 O on 2 cations at 1.99 Å, -1.30 e", "3 O on 3 cations at 2.19 Å, -1.35 e", "2 O on 4 cations at 2.16 Å, -1.35 e"], "bottom": ["1 O on 2 cations at 1.98 Å, -1.29 e", "4 O on 3 cations at 2.16 Å, -1.35 e", "2 O on 4 cations at 2.14 Å, -1.34 e"], "inside": ["3 N on 4 cations at 2.15 Å, -1.68 e"]}, "cell_A": [[7.108, 0.0, 0.0], [3.538, 6.319, 0.0], [0.0, 0.0, 27.4]], "fractional_positions": {"O": "0.8049 0.3543 0.7446; 0.2415 0.4743 0.7404; 0.8298 0.8422 0.7359; 0.2752 0.8546 0.7314; 0.6512 0.6734 0.6890; 0.1359 0.2061 0.6847; 0.9769 0.9439 0.6452; 0.4086 0.6050 0.6383; 0.9892 0.5526 0.6369; 0.8155 0.3273 0.6062; 0.3376 0.3494 0.5828; 0.8026 0.8530 0.5712; 0.1917 0.9385 0.5671; 0.5919 0.6266 0.5398; 0.0726 0.3166 0.5294; 0.6553 0.2163 0.5219; 0.1421 0.6678 0.5194; 0.4772 0.0069 0.4943; 0.0038 0.0328 0.4722; 0.8513 0.6235 0.4630; 0.4548 0.5476 0.4616; 0.2652 0.3176 0.4314; 0.7494 0.9801 0.4179; 0.8046 0.3565 0.4160; 0.3074 0.8964 0.4109; 0.1301 0.6916 0.3657; 0.5393 0.2917 0.3609; 0.9059 0.0403 0.3153; 0.4457 0.5873 0.3074; 0.4904 0.0494 0.3015; 0.2660 0.4096 0.2634; 0.8022 0.3892 0.2623; 0.2606 0.9106 0.2564; 0.8657 0.7511 0.2554", "Hf": "0.9643 0.5137 0.7153; 0.9435 0.0389 0.7150; 0.4796 0.5155 0.7122; 0.4714 0.9976 0.7018; 0.6561 0.1510 0.6126; 0.6654 0.6658 0.6108; 0.1514 0.2047 0.6063; 0.1411 0.6957 0.5978; 0.3333 0.3457 0.5029; 0.3192 0.8407 0.4994; 0.8131 0.8959 0.4962; 0.8004 0.3815 0.4949; 0.9789 0.5245 0.3948; 0.9811 0.0500 0.3914; 0.4878 0.5775 0.3880; 0.4621 0.0587 0.3820; 0.5934 0.2739 0.2902; 0.1181 0.7433 0.2877; 0.6173 0.7342 0.2839; 0.1289 0.2209 0.2802", "N": "0.6008 0.2061 0.6862; 0.4713 0.9846 0.6288; 0.6739 0.7085 0.3578; 0.1166 0.2416 0.3521"}}, "notes_on_the_results": {"doubts": ["By formal charges, the crystal's polarisation and any moved ions leave over 11 μC/cm² on each face. So its energy and stress include those of the field and the changed polarisation throughout it, and aren't its faces' own."]}, "run_times": ["a crystal's r²SCAN+rVV10 relaxation in VASP, with steps from PET-MAD, 6 runs (12 atoms): 264 to 519 s each on 8 vCPUs (AMD EPYC).", "a search of the faces with the learned potential PET-MAD, 5 runs (58 to 60 atoms): 342 to 1,088 s each on 16 vCPUs (AMD EPYC, Intel Xeon).", "a film's r²SCAN+rVV10 relaxation in VASP, with steps from PET-MAD, 11 runs (58 to 60 atoms): 545 to 1,059 s each on 16 vCPUs (AMD EPYC, Intel Xeon).", "relaxations with the learned potential PET-MAD, 3 runs (58 to 60 atoms): 66 to 88 s each on 8 vCPUs (AMD EPYC, Intel Xeon).", "a film's single points in VASP, in r²SCAN+rVV10, r²SCAN, PBEsol and the LDA, with Bader's charges by critic2, 2 runs (58 to 60 atoms): 958 to 1,106 s each on 16 vCPUs (Intel Xeon).", "a film's one-shot HSE06 single point in VASP, after one in r²SCAN+rVV10, 2 runs (58 to 60 atoms): 1,053 to 1,268 s each on 16 vCPUs (AMD EPYC).", "a crystal's single points in VASP, in r²SCAN+rVV10, r²SCAN, PBEsol and the LDA, with Bader's charges by critic2, 2 runs (12 atoms): 207 to 257 s each on 8 vCPUs (AMD EPYC).", "a crystal's one-shot HSE06 single point in VASP, after one in r²SCAN+rVV10, 3 runs (12 atoms): 124 to 188 s each on 8 vCPUs (AMD EPYC).", "a crystal's r²SCAN+rVV10 relaxation in VASP, with steps from PET-MAD, 3 runs (12 to 24 atoms): 415 to 482 s each on 16 vCPUs (AMD EPYC).", "a crystal's single points in VASP, in r²SCAN+rVV10, r²SCAN, PBEsol and the LDA, with Bader's charges by critic2 (12 atoms): 176 s on 16 vCPUs (AMD EPYC).", "a molecule's r²SCAN+rVV10 relaxation in VASP, and its single points in the other functionals, 2 runs (3 to 4 atoms): 344 to 457 s each on 16 vCPUs (AMD EPYC, Intel Xeon)."]}